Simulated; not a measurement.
{"material": "amorphous Al₆₆Ca₂₀Si₁₄ oxynitride with 17% N", "nominal_atomic_percent": {"Al": 28.03, "Ca": 8.49, "N": 9.78, "O": 47.75, "Si": 5.95}, "how_its_cells_were_made": "The learned potential PET-MAD-S 1.6 cooled 6 melts of about 100 atoms (starting temperature 3500 to 3900 K) at 77 to 87 K/ps, with its pressure corrected to DFT's, to 45% of their starting temperature, and then to 300 K in a few ps. VASP, in r²SCAN+rVV10 without spin, then relaxed each glass's atoms and volume at 0 K. Springs kept the hot anions from pairing. So fast a quench leaves more disorder than a real glass has, and the composition may really crystallise or unmix.", "cell": "Number 4 of 6. One cell's values scatter about the glass's.", "atoms_in_the_cell": {"Al": 28, "Ca": 9, "N": 10, "O": 48, "Si": 6}, "structure": {"method": "A learned potential's quench, last relaxed in r²SCAN+rVV10 by our DFT code.", "cubic_cell_side_angstrom": 10.817, "positions_angstrom": {"Al": [[0.19, 0.53, 0.94], [1.07, 10.7, 5.22], [7.06, 8.08, 0.8], [5.21, 7.01, 6.19], [8.9, 5.52, 4.58], [4.53, 4.68, 4.33], [6.31, 3.8, 6.07], [1.63, 8.94, 1.98], [0.35, 9.9, 7.91], [8.2, 5.71, 10.37], [8.74, 10.38, 5.08], [8.44, 1.93, 0.61], [6.38, 9.47, 7.13], [7.1, 10.78, 2.34], [1.88, 8.08, 5.95], [6.76, 3.2, 9.14], [3.83, 7.19, 0.45], [2.23, 2.81, 0.68], [0.5, 5.39, 8.41], [2.88, 7.0, 8.47], [2.2, 10.69, 10.21], [3.97, 0.27, 1.55], [3.31, 2.58, 5.28], [7.31, 8.05, 3.98], [3.27, 5.12, 6.64], [4.86, 9.31, 9.98], [8.79, 4.33, 7.46], [0.94, 4.31, 5.35]], "Ca": [[8.1, 10.47, 9.61], [4.73, 1.1, 7.95], [10.48, 7.92, 10.56], [9.47, 2.89, 3.38], [1.4, 2.32, 8.35], [1.55, 5.85, 2.82], [9.01, 7.8, 7.18], [4.42, 9.86, 4.47], [5.54, 2.72, 2.38]], "N": [[3.94, 10.74, 10.61], [2.71, 4.35, 4.77], [5.08, 5.19, 6.01], [10.43, 9.84, 4.5], [5.36, 5.01, 2.82], [3.26, 7.09, 6.66], [2.62, 10.32, 2.64], [3.21, 2.03, 2.01], [8.98, 7.41, 4.57], [8.03, 4.44, 5.82]], "O": [[8.85, 1.33, 5.21], [7.4, 9.77, 0.96], [6.04, 9.91, 8.85], [5.04, 2.88, 4.74], [5.34, 3.7, 9.94], [7.7, 1.64, 2.2], [2.2, 1.31, 4.56], [7.59, 9.85, 3.78], [10.6, 4.98, 4.21], [8.06, 9.82, 6.61], [2.61, 7.55, 1.62], [7.93, 4.54, 9.04], [3.75, 5.51, 0.22], [0.17, 2.74, 5.39], [9.45, 0.55, 0.36], [0.26, 4.0, 9.51], [8.14, 4.9, 3.09], [9.56, 3.23, 0.89], [7.06, 5.21, 0.74], [1.29, 6.72, 9.18], [5.26, 10.52, 6.34], [6.34, 2.76, 7.51], [8.09, 7.47, 10.33], [1.13, 4.14, 1.2], [1.77, 10.68, 8.57], [9.89, 9.39, 8.95], [2.42, 9.68, 5.54], [9.58, 2.68, 7.6], [3.19, 2.45, 6.99], [1.04, 7.41, 4.53], [5.34, 8.12, 0.47], [0.13, 0.56, 6.71], [6.39, 7.72, 7.25], [0.53, 8.45, 7.0], [1.42, 4.74, 7.03], [3.59, 8.06, 9.64], [5.39, 0.25, 2.55], [7.39, 1.87, 10.07], [7.13, 7.23, 2.37], [9.8, 5.75, 7.7], [3.63, 5.3, 8.47], [2.88, 3.26, 9.95], [1.02, 9.77, 0.48], [1.33, 1.42, 10.73], [0.52, 1.31, 2.5], [0.05, 8.14, 2.38], [9.9, 5.7, 0.18], [5.71, 7.9, 4.69]], "Si": [[2.11, 1.1, 2.92], [3.96, 4.46, 9.84], [10.62, 4.25, 0.23], [10.45, 8.2, 4.02], [9.95, 1.87, 6.27], [6.84, 5.53, 2.31]]}}, "density": {"method": "The volume that VASP's r²SCAN+rVV10 gave after the learned potential's quench.", "known_error": "It was 4% from the measured density (root mean square) in 45 oxide glasses and dense films.", "g_per_cm3": 2.88}, "thermal_conductivity": {"method": "Calculated by the harmonic theory of Allen and Feldman, in r²SCAN+rVV10 without spin, by our plane-wave PAW DFT code. That relaxed the cell's atoms again at its volume, to 0.003 eV/Å, and found its force constants by perturbation theory, at 500 eV and Γ. They were interpolated to 4×4×4 wavevectors, with the long-ranged forces of the Born charges. A mode's diffusivity sums its couplings to the others by the heat flux, and we gave that sum's delta function a Gaussian's standard deviation of 1.4 meV, which is four spacings of the lower half of the modes. The modes have Bose–Einstein statistics, and the structure is frozen at every temperature. Anharmonicity, the long free paths of sound waves, any electrons' heat and a film's interfaces are left out.", "known_error": "It usually reads low, and it failed its check on films. For about 55 bulk oxide glasses at room temperature, it gave a median 0.8 of the measured value, and 0.65 to 1.1 for eight in ten. About a quarter of those were measured as diffusivities, which we multiplied by our own heat capacities. For 19 oxide and nitride films the median was 0.8 too, but that range was 0.5 to 1.6, and it predicted the changes between one laboratory's films no better than assuming none. In–Zn and In–Ga–Zn oxides read 0.45 to 0.75, and no oxide of Hf or Zr could be checked. Other temperatures are nearly unchecked, and the cold values can be much lower still, as Si₃N₄'s was at 100 K.", "at_300_k_w_per_m_k": 1.08, "along_x_y_and_z_at_300_k_w_per_m_k": [1.19, 1.04, 1.01], "by_temperature_w_per_m_k": {"100 K": 0.496, "150 K": 0.725, "200 K": 0.885, "250 K": 1.0, "300 K": 1.08, "400 K": 1.19, "500 K": 1.25, "600 K": 1.29}}, "dielectric_response": {"method": "Perturbation theory in r²SCAN+rVV10 by our DFT code, on a shifted 2×2×2 mesh, with the ions' part from the harmonic modes at Γ. One soft mode can dominate that part in a cell.", "known_error": "These weren't themselves checked against measurements. In 356 oxide cells both constants were a median 2% above those of a method in VASP, whose static constant erred by about 25% against measured oxides. That one was 1.6 to 1.8 times too high for five of nine films with much La or Zr, and only 0.4 to 0.6 of the four highest measured constants, those of Nb₂O₅, SrTa₂O₆, LaLuO₃ and a bismuth borate.", "electronic_dielectric_constant": 2.95, "static_dielectric_constant": 8.2, "mean_born_charges_e": {"Al": 2.55, "Ca": 2.4, "N": -2.14, "O": -1.87, "Si": 3.0}}, "run_times": ["r²SCAN+rVV10 relaxation, perturbation theory with a field and Allen–Feldman sums in our DFT code (101 atoms): 388 s on 16 vCPUs (AMD EPYC)."]}